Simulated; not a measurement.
{"series": "C on Mg's site in different crystals", "what_changes": "the host, in order of its band gap", "about": "These values are gathered from the members' own records, and the series may have further members that aren't given here. A pair of members is compared in the methods that have both. The methods disagree on it if two put it in opposite orders, each by more than any stated margin, and it's otherwise too close to tell if one is within that margin. Signs are counted likewise. A percentage is null where the mean size is within the margin. Agreement between methods doesn't show that they're right.", "quantities": [{"quantity": "the donor level, at which it stops being positive, in eV below the conduction-band bottom", "methods_and_checks": ["Each member is one guest atom in a supercell at one k-point, corrected for the cell's size, and usually by a larger cell in r²SCAN, which in narrow gaps has four. With VASP its structures were searched for in PBEsol and relaxed in r²SCAN, with rVV10 where that is named. The hybrids HSE06 and DD-RSH-CAM, in our DFT code, start mainly from those and from each other's, and r²SCAN's levels are set against HSE06's band edges, so the three aren't independent. Spin–orbit coupling is left out. Where an element has several sites, members may be on different ones. A value that isn't settled is left out, and the members' own records have further doubts. On 104 measured levels r²SCAN was 14% of the gap off on average, which passed our mark. It missed on 3d metals on a site and in Ge. On 105 measured levels HSE06 was 13% of the gap off on average, which passed our mark. It missed on 3d metals on a site, on interstitials and in Ge. On 98 measured levels DD-RSH-CAM was 16% of the gap off on average, which passed our mark. It missed on 3d metals on a site, on interstitials, in Ge, on single acceptors, on interstitial hydrogen and on 3d metals. The tests of the method as it's run here weren't blind: the calculation, and our rules for which values count, were refined after results on those cases had been seen, though nothing was fitted to them. In earlier blind tests against measurement, all three passed our mark on hydrogen and missed it on single donors, and r²SCAN passed it on 3d metals and missed it on single acceptors. A level in the gap is never negative, so the tally of signs says nothing here."], "members": [{"member": "MgZn7Se8 (F-43m)", "r²SCAN": 1.13, "HSE06": 0.83, "DD-RSH-CAM": 1.21}, {"member": "MgZn3Se4 (P-43m)", "note": "It is (+1/−1) in HSE06 and DD-RSH-CAM.", "r²SCAN": 1.26, "HSE06": 1.04, "DD-RSH-CAM": 1.3}, {"member": "Mg3CdTe4 (P-43m)", "r²SCAN+rVV10": 1.76, "HSE06": 1.67, "DD-RSH-CAM": 2.01}, {"member": "MgZnSe2 (P-4m2)", "note": "It is (+1/−1) in DD-RSH-CAM.", "r²SCAN+rVV10": 1.55, "HSE06": 1.23, "DD-RSH-CAM": 1.48}, {"member": "MgZnO2 (Pmc2_1)", "note": "It is (+2/0) in r²SCAN. It isn't settled in HSE06 and DD-RSH-CAM.", "r²SCAN": 0.57}, {"member": "MgO (Fm-3m)", "r²SCAN": 2.69, "HSE06": 2.42, "DD-RSH-CAM": 2.83}, {"member": "MgAl2O4 (Fd-3m)", "note": "It is (+2/0) in each method.", "r²SCAN": 2.68, "HSE06": 2.58, "DD-RSH-CAM": 3.12}, {"member": "MgF2 (P4_2/mnm)", "r²SCAN": 4.96, "HSE06": 4.56, "DD-RSH-CAM": 5.64}], "agreement": {"margin": 0.05, "all methods": {"on_each_member's_sign": {"agree": 7, "disagree": 0}, "on_each_pair's_order": {"agree": 20, "disagree": 0, "too_close_to_tell": 1}}, "DD-RSH-CAM against HSE06": {"on_each_member's_sign": {"agree": 7, "disagree": 0}, "on_each_pair's_order": {"agree": 21, "disagree": 0}, "mean_difference": 0.466, "mean_absolute_difference_as_percent_of_the_mean_size": 22.7, "mean_absolute_difference_in_changes_between_members_as_percent_of_their_mean_size": 20.2}, "r²SCAN against HSE06": {"on_each_member's_sign": {"agree": 5, "disagree": 0}, "on_each_pair's_order": {"agree": 9, "disagree": 0, "too_close_to_tell": 1}, "mean_difference": 0.258, "mean_absolute_difference_as_percent_of_the_mean_size": 11.3, "mean_absolute_difference_in_changes_between_members_as_percent_of_their_mean_size": 7.6}, "r²SCAN+rVV10 against HSE06": {"on_each_member's_sign": {"agree": 2, "disagree": 0}, "on_each_pair's_order": {"agree": 1, "disagree": 0}, "mean_difference": 0.205, "mean_absolute_difference_as_percent_of_the_mean_size": 14.1, "mean_absolute_difference_in_changes_between_members_as_percent_of_their_mean_size": 52.3}}}, {"quantity": "the acceptor level, at which it turns negative, in eV above the valence-band top", "methods_and_checks": ["Each member is one guest atom in a supercell at one k-point, corrected for the cell's size, and usually by a larger cell in r²SCAN, which in narrow gaps has four. With VASP its structures were searched for in PBEsol and relaxed in r²SCAN, with rVV10 where that is named. The hybrids HSE06 and DD-RSH-CAM, in our DFT code, start mainly from those and from each other's, and r²SCAN's levels are set against HSE06's band edges, so the three aren't independent. Spin–orbit coupling is left out. Where an element has several sites, members may be on different ones. A value that isn't settled is left out, and the members' own records have further doubts. On 104 measured levels r²SCAN was 14% of the gap off on average, which passed our mark. It missed on 3d metals on a site and in Ge. On 105 measured levels HSE06 was 13% of the gap off on average, which passed our mark. It missed on 3d metals on a site, on interstitials and in Ge. On 98 measured levels DD-RSH-CAM was 16% of the gap off on average, which passed our mark. It missed on 3d metals on a site, on interstitials, in Ge, on single acceptors, on interstitial hydrogen and on 3d metals. The tests of the method as it's run here weren't blind: the calculation, and our rules for which values count, were refined after results on those cases had been seen, though nothing was fitted to them. In earlier blind tests against measurement, all three passed our mark on hydrogen and missed it on single donors, and r²SCAN passed it on 3d metals and missed it on single acceptors. A level in the gap is never negative, so the tally of signs says nothing here."], "members": [{"member": "MgZn7Se8 (F-43m)", "note": "None is counted, though there may be one, in each method."}, {"member": "MgZn3Se4 (P-43m)", "note": "It is (+1/−1) in HSE06 and DD-RSH-CAM.", "r²SCAN": 1.49, "HSE06": 1.6, "DD-RSH-CAM": 2.07}, {"member": "Mg3CdTe4 (P-43m)", "r²SCAN+rVV10": 2.23, "HSE06": 2.09, "DD-RSH-CAM": 2.39}, {"member": "MgZnSe2 (P-4m2)", "note": "It is (+1/−1) in DD-RSH-CAM.", "r²SCAN+rVV10": 1.82, "HSE06": 1.82, "DD-RSH-CAM": 2.27}, {"member": "MgZnO2 (Pmc2_1)", "note": "None is counted, though there may be one, in r²SCAN. It isn't settled in HSE06 and DD-RSH-CAM."}, {"member": "MgO (Fm-3m)", "note": "It is (0/−2) in each method.", "r²SCAN": 4.8, "HSE06": 4.77, "DD-RSH-CAM": 6.0}, {"member": "MgAl2O4 (Fd-3m)", "r²SCAN": 5.22, "HSE06": 5.29, "DD-RSH-CAM": 6.68}, {"member": "MgF2 (P4_2/mnm)", "r²SCAN": 5.83, "HSE06": 5.82, "DD-RSH-CAM": 8.88}], "agreement": {"margin": 0.05, "all methods": {"on_each_member's_sign": {"agree": 6, "disagree": 0}, "on_each_pair's_order": {"agree": 15, "disagree": 0}}, "DD-RSH-CAM against HSE06": {"on_each_member's_sign": {"agree": 6, "disagree": 0}, "on_each_pair's_order": {"agree": 15, "disagree": 0}, "mean_difference": 1.15, "mean_absolute_difference_as_percent_of_the_mean_size": 32.3, "mean_absolute_difference_in_changes_between_members_as_percent_of_their_mean_size": 50.8}, "r²SCAN against HSE06": {"on_each_member's_sign": {"agree": 4, "disagree": 0}, "on_each_pair's_order": {"agree": 6, "disagree": 0}, "mean_difference": -0.035, "mean_absolute_difference_as_percent_of_the_mean_size": 1.3, "mean_absolute_difference_in_changes_between_members_as_percent_of_their_mean_size": 3.8}, "r²SCAN+rVV10 against HSE06": {"on_each_member's_sign": {"agree": 2, "disagree": 0}, "on_each_pair's_order": {"agree": 1, "disagree": 0}, "mean_difference": 0.07, "mean_absolute_difference_as_percent_of_the_mean_size": 3.6, "mean_absolute_difference_in_changes_between_members_as_percent_of_their_mean_size": 51.9}}}, {"quantity": "formation energy from the elements at 0 K, with the Fermi level in mid-gap, in eV", "methods_and_checks": ["The guest comes from its element at 0 K, and any atom that it replaces returns to its own, so no compound limits their chemical potentials. The Fermi level is in the middle of HSE06's gap, and each method has its own lowest charge there. The elements have r²SCAN's structures and magnetic orders in each method, but for weak moments and moves worth under 0.05 eV, and any change that r²SCAN found in a larger supercell is added in each. Unless it's noted otherwise, the r²SCAN and rev-vdW-DF2 values are VASP's, shifted by our DFT code's difference from it on single points in r²SCAN. The HSE06 value comes from the same code and supercells as its levels, with no dispersion forces. The rev-vdW-DF2 value comes from single points in VASP on r²SCAN's structures and spins, at each charge within 0.5 eV of the lowest in r²SCAN. HSE06's and rev-vdW-DF2's formation energies haven't been checked against measurements."], "members": [{"member": "MgZn7Se8 (F-43m)", "note": "The charge in mid-gap is +1 in r²SCAN, +1 in HSE06, 0 in rev-vdW-DF2.", "r²SCAN": 7.7, "HSE06": 7.57, "rev-vdW-DF2": 7.07}, {"member": "MgZn3Se4 (P-43m)", "note": "The charge in mid-gap is +1 in r²SCAN, +1 in HSE06, 0 in rev-vdW-DF2.", "r²SCAN": 7.77, "HSE06": 7.66, "rev-vdW-DF2": 7.15}, {"member": "Mg3CdTe4 (P-43m)", "r²SCAN+rVV10": 7.1, "HSE06": 7.35, "rev-vdW-DF2": 6.47}, {"member": "MgZnSe2 (P-4m2)", "note": "The charge in mid-gap is 0 in r²SCAN+rVV10, +1 in HSE06, 0 in rev-vdW-DF2.", "r²SCAN+rVV10": 7.8, "HSE06": 7.73, "rev-vdW-DF2": 7.14}, {"member": "MgZnO2 (Pmc2_1)", "note": "The shift of VASP's values is 0.23 eV downwards.", "r²SCAN": 5.3, "HSE06": 4.78, "rev-vdW-DF2": 4.7}, {"member": "MgO (Fm-3m)", "r²SCAN": 9.16, "HSE06": 8.84, "rev-vdW-DF2": 8.99}, {"member": "MgAl2O4 (Fd-3m)", "note": "The shift of VASP's values is 0.34 eV downwards.", "r²SCAN": 7.9, "HSE06": 7.61, "rev-vdW-DF2": 7.51}, {"member": "MgF2 (P4_2/mnm)", "note": "The charge in mid-gap is 0 in r²SCAN, +1 in HSE06, 0 in rev-vdW-DF2.", "r²SCAN": 13.1, "HSE06": 12.68, "rev-vdW-DF2": 12.61}], "agreement": {"margin": 0.1, "all methods": {"on_each_member's_sign": {"agree": 8, "disagree": 0}, "on_each_pair's_order": {"agree": 22, "disagree": 1, "too_close_to_tell": 5}}, "rev-vdW-DF2 against HSE06": {"on_each_member's_sign": {"agree": 8, "disagree": 0}, "on_each_pair's_order": {"agree": 22, "disagree": 1, "too_close_to_tell": 5}, "mean_difference": -0.323, "mean_absolute_difference_as_percent_of_the_mean_size": 4.5, "mean_absolute_difference_in_changes_between_members_as_percent_of_their_mean_size": 18.2}, "r²SCAN against HSE06": {"on_each_member's_sign": {"agree": 6, "disagree": 0}, "on_each_pair's_order": {"agree": 12, "disagree": 0, "too_close_to_tell": 3}, "mean_difference": 0.298, "mean_absolute_difference_as_percent_of_the_mean_size": 3.6, "mean_absolute_difference_in_changes_between_members_as_percent_of_their_mean_size": 6.8}, "r²SCAN+rVV10 against HSE06": {"on_each_member's_sign": {"agree": 2, "disagree": 0}, "on_each_pair's_order": {"agree": 1, "disagree": 0}, "mean_difference": -0.09, "mean_absolute_difference_as_percent_of_the_mean_size": 2.1, "mean_absolute_difference_in_changes_between_members_as_percent_of_their_mean_size": 84.2}}}]}